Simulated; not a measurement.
{"formula": "Lu5Pb3", "space_group": "P6_3/mcm", "property": "plasma frequency and Fermi velocity", "method": {"name": "r²SCAN", "program": "The DFT code and BoltzTraP2 26.3.1", "known_error": "In our tests on 28 metals, its plasma frequencies missed the measured ones by 13% in the median and were mostly too high, most of all in the magnets Fe and FeSn, at 1.7 and 2.6 times the measured."}, "notes": ["BoltzTraP2 interpolated the bands from 128 irreducible k-points. The sums over the Fermi surface are at 300 K, without spin–orbit coupling. The plasma frequency is Drude's, unscreened. All electrons are taken to have one mean free path λ, which isn't calculated. Correlations that make electrons heavier are left out."], "structure": {"cell": {"a": 8.805, "c": 6.44}, "sites": [["Lu", "4d", "1/3", "2/3", 0], ["Lu", "6g", 0.2359, 0, 0.25], ["Pb", "6g", 0.606, 0, 0.25]], "relaxed_in": "r²SCAN", "starting_structure": "a calculated one from the Materials Project"}, "values": {"plasma_frequency_eV": 1.75, "rms_fermi_velocity_1e5_m_per_s": 2.5, "resistivity_times_mean_free_path_1e-16_ohm_m2": 45.1, "lowest_plasma_frequency_eV": 1.54, "highest_plasma_frequency_eV": 2.1, "resistivity_times_mean_free_path_along_best_axis_1e-16_ohm_m2": 31.1, "resistivity_times_mean_free_path_along_worst_axis_1e-16_ohm_m2": 58.0}, "ground_state": {"method": "r²SCAN", "program": "dft", "energy_above_hull_meV_per_atom": 0, "magnetic_order": "none"}, "notes_on_the_results": {"notes": ["The plasma frequency is 1.54 eV in the ab plane and 2.10 along c, with a root mean square of 1.75. On their own k-mesh, these sums have 0.51 states per eV and atom at the Fermi level.", "The resistivity times λ is 58.0 × 10⁻¹⁶ Ω m² in the ab plane and 31.1 along c, with a harmonic mean of 45.1."]}, "run_times": {"this_property": ["r²SCAN single point with band energies, 5 runs (16 atoms, 150 k-points): from 16 s (bands at 24 k-points) to 70 s (bands at 320 k-points) on 16 vCPUs (AMD EPYC), summing to 3.2 min.", "BoltzTraP2, band interpolation and Boltzmann transport, 3 runs (16 atoms): from 3 s (7 bands, 24 irreducible k-points) to 4 s (8 bands, 128 irreducible k-points) on 4 vCPUs (AMD EPYC), summing to 11 s.", "Together these used 52 vCPU-minutes."]}}